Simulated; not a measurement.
{"formula": "YWN3", "space_group": "R3c", "property": "Raman spectrum", "method": {"name": "harmonic modes at Γ, from force constants, Born charges and Raman tensors by perturbation theory in r²SCAN, with Placzek's formula for a powder's areas at 532 nm and 300 K, off resonance", "program": "The DFT code, with our own scripts for the modes, their symmetries and their areas", "known_error": "In our tests on 40 insulators, half of 110 measured Raman lines were met within 1.4%, and nine in ten within 7%; the line of largest area was the one that is measured strongest in 8 of 10 crystals (whose spectra we took from memory), and no efficiency was set against a measured one."}, "notes": ["Strongest means of largest area. Widths aren't calculated, and a narrow line may stand taller.", "Only a few kinds of bond are examined in naming a mode's motion, so it may also stretch others.", "Polar modes are given at their transverse frequencies, with only the Raman area that is scattered within about 15 cm⁻¹ of those. Their longitudinal and oblique waves scatter at other frequencies, and are left out of the lines, the total and the shares.", "Stability away from Γ wasn't calculated.", "The values leave out spin–orbit coupling.", "The remaining notes are on the crystal's structure and ground state.", "The gap in r²SCAN is typically 20 to 30% too narrow, by our tests.", "With spin–orbit coupling a gap in r²SCAN is usually too narrow, so it needn't be nearer the real one than the gap without."], "caution": "Some of these results are doubtful; see the notes after them.", "structure": {"cell": {"a": 5.544, "c": 13.78}, "sites": [["Y", "6a", 0, 0, 0], ["W", "6a", 0, 0, 0.2412], ["N", "18b", 0.0857, 0.3364, 0.3018]], "relaxed_in": "r²SCAN", "starting_structure": "a calculated one from the Materials Project"}, "values": {"lines_allowed_by_symmetry": 13, "strongest_line_cm-1": 343, "strongest_line_percent_of_area": 19, "strongest_line_efficiency_1e-9_per_cm_per_sr": 7700, "total_efficiency_1e-9_per_cm_per_sr": 39000, "lines": [{"frequency_cm-1": 130, "symmetry": "E", "area_percent_of_strongest": 36, "kinetic_energy_and_motion": "Y 50%, N 37%"}, {"frequency_cm-1": 150, "symmetry": "A1", "area_percent_of_strongest": 21, "kinetic_energy_and_motion": "Y 71%, W 25%"}, {"frequency_cm-1": 176, "symmetry": "E", "area_percent_of_strongest": 42, "kinetic_energy_and_motion": "W 49%, Y 46%"}, {"frequency_cm-1": 182, "symmetry": "E", "area_percent_of_strongest": 8, "kinetic_energy_and_motion": "W 48%, Y 43%"}, {"frequency_cm-1": 238, "symmetry": "E", "area_percent_of_strongest": 7, "kinetic_energy_and_motion": "N 59%, Y 26%"}, {"frequency_cm-1": 282, "symmetry": "E", "area_percent_of_strongest": 32, "kinetic_energy_and_motion": "N 89%"}, {"frequency_cm-1": 343, "symmetry": "A1", "area_percent_of_strongest": 100, "kinetic_energy_and_motion": "N 87%"}, {"frequency_cm-1": 370, "symmetry": "A1", "area_percent_of_strongest": 44, "kinetic_energy_and_motion": "N 97%"}, {"frequency_cm-1": 384, "symmetry": "E", "area_percent_of_strongest": 81, "kinetic_energy_and_motion": "N 96%"}, {"frequency_cm-1": 522, "symmetry": "E", "area_percent_of_strongest": 10, "kinetic_energy_and_motion": "N 100%"}, {"frequency_cm-1": 677, "symmetry": "E", "area_percent_of_strongest": 30, "kinetic_energy_and_motion": "N 99%; stretches W–N"}, {"frequency_cm-1": 727, "symmetry": "E", "area_percent_of_strongest": 17, "kinetic_energy_and_motion": "N 93%; stretches W–N"}, {"frequency_cm-1": 765, "symmetry": "A1", "area_percent_of_strongest": 87, "kinetic_energy_and_motion": "N 99%; stretches W–N"}], "optical_modes_by_where_symmetry_allows_them": {"Raman and infrared": "4A1 + 9E", "neither Raman nor infrared": "5A2"}, "mean_electronic_permittivity": 10.84}, "ground_state": {"method": "r²SCAN", "program": "dft", "energy_above_hull_meV_per_atom": 46, "magnetic_order": "none"}, "notes_on_the_results": {"notes": ["The line at 765 cm⁻¹ is 87% as strong as the strongest, so a small error could make them change places.", "In the vibration at 343 cm⁻¹, with the largest move of an atom taken as 0.1 Å, the first-order changes of length include −0.03 to +0.07 Å for W–N (1.87 to 2.20 Å long, and changing most at 2.20) and −0.06 to −0.04 Å for Y–N (2.35 to 2.49 Å long, and changing most at 2.49).", "With a least direct gap of only 1.97 eV in r²SCAN, the Raman strengths are rough, and in our test a gap of 1.2 eV gave ZnO the wrong strongest line. They grow fast as a gap narrows, so any error in the gap shows in them, and a laser of 2.33 eV that is near the real gap, or above it, gives other strengths, by resonance.", "The remaining notes are on the crystal's structure and ground state.", "The crystal lies 46 meV per atom above another structure of this formula, one from our own calculations in space group Pnma."]}, "run_times": {"this_property": ["r²SCAN DFPT Γ-point phonons, permittivity and Born charges with their ground state (10 atoms, 5×5×5 k-mesh, further k-points of its own for the field's response): 46 s on 16 vCPUs (Intel Xeon).", "r²SCAN DFPT Raman tensors and χ⁽²⁾ with their ground state (10 atoms, 4×4×4 k-mesh, 7×7×7 k-mesh for the density and further k-points of its own for the field's response): 2.3 min on 16 vCPUs (Intel Xeon).", "Together these used 49 vCPU-minutes."]}}